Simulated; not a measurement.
{"formula": "Na3Y2RhO6", "space_group": "C2/m", "property": "effective masses", "method": {"name": "r²SCAN without spin–orbit coupling or phonons, as the bare bands' conductivity masses, averaged over each edge's carriers at 300 K", "program": "The DFT code and BoltzTraP2 26.3.1"}, "notes": ["A carrier's mass is the harmonic mean over directions.", "The distance to the next band is the least at one k-point, among the states within 0.1 eV of the edge.", "Coordinates of k are in the reciprocal axes of the conventional cell.", "The remaining notes are on the crystal's structure and ground state.", "In our tests on compounds of Rh, Ir, Pd, Pt or Au with oxygen or a halogen, the gap in r²SCAN was typically 30 to 50% narrower than HSE06's, which may itself be too wide."], "caution": "Some of these results are doubtful; see the notes after them.", "values": {"electron_mass_mₑ": 2.5, "electron_masses_by_direction_mₑ": {"along [101]": 1.4, "along b": 3.3, "at 2° from [10−1]": 6.3}, "electron_density_of_states_mass_mₑ": 4.2, "effective_density_of_conduction_states_at_300_K_per_cm3": 2.1e+20, "conduction_bottom_at": "near k = (0.25, 1, 0.29)", "distance_to_the_next_conduction_band_eV": 0.06, "hole_mass_mₑ": 6.7, "hole_masses_by_direction_mₑ": {"at 9° from c": 5.5, "at 9° from the normal to the bc plane": 6.3, "along b": 9.3}, "hole_density_of_states_mass_mₑ": 15, "effective_density_of_valence_states_at_300_K_per_cm3": 1.4e+21, "valence_top_at": "zone-boundary point k = (0, 1, 0)", "distance_to_the_next_valence_band_eV": 0.01}, "structure": {"cell": {"a": 5.646, "b": 9.775, "c": 5.8, "beta": 108.47}, "sites": [["Na", "2a", 0, 0, 0], ["Na", "4g", 0, 0.3446, 0], ["Y", "4h", 0, 0.1674, 0.5], ["Rh", "2d", 0, 0.5, 0.5], ["O", "4i", 0.2527, 0, 0.7123], ["O", "8j", 0.2288, 0.3423, 0.7162]], "relaxed_in": "r²SCAN", "starting_structure": "a calculated one from the Alexandria database"}, "ground_state": {"method": "r²SCAN", "program": "dft", "energy_above_hull_meV_per_atom": 49, "magnetic_order": "none"}, "notes_on_the_results": {"notes": ["The gap of these bands, 2.19 eV, is well under HSE06's with spin–orbit coupling, 3.70, but HSE06 can overstate the gaps of such compounds, so either may be the nearer."], "on_the_method": {"known_error": "We have no test on bands as narrow as its holes', whose masses depend strongly on the functional, and whose real carriers often hop as small polarons."}}, "run_times": {"this_property": ["r²SCAN single point with band energies, 2 runs (12 atoms, 63 k-points): 11 s (bands at 1 k-point) and 20 s (bands at 107 k-points) on 4 vCPUs (Intel Xeon).", "r²SCAN single point with band energies, 4 runs (12 atoms, 63 k-points): from 15 s to 19 s (both of those: bands at 320 k-points) on 16 vCPUs (Intel Xeon), summing to 68 s.", "BoltzTraP2, band interpolation and Boltzmann transport (12 atoms, 5 bands, 628 irreducible k-points): 10 s on 4 vCPUs (Intel Xeon).", "Together these used 21 vCPU-minutes."]}}